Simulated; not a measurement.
{"formula": "La3ONS2", "space_group": "C2/m", "property": "Seebeck coefficient against doping and temperature", "of": {"carriers": "electrons"}, "method": {"name": "Boltzmann equation at a constant relaxation time, on HSE06's bands with spin–orbit coupling, as our own script fitted them to its levels and r²SCAN's", "program": "The DFT code and BoltzTraP2 26.3.1", "known_error": "In our only tests with gaps over 1 eV in r²SCAN, on three oxides and TiCoSb, whose gaps reach 2.2 eV, it fell short of all 14 measured coefficients, typically by a third. Our checks add no k-points between the lines that a note describes, so a value can occasionally be off by several times what they show, above all where many bands cross near an edge, as in a supercell."}, "notes": ["Each mass is that of one parabolic band with as many electrons and the same conductivity or Seebeck coefficient.", "While one sign of carrier conducts, the coefficient depends on how the relaxation time changes with energy, and not on its length. The second set of values has scattering in proportion to the density of states, which in doped crystals missed measurements by more, nearly always falling short, and sometimes had the wrong sign.", "The highest power factor is sought among the dopings of 10¹⁷ to 10²¹ per cm³ that give the coefficient the carriers' own sign, and leave the Fermi level within 0.5 eV of the gap.", "Doping only moves the Fermi level in the static crystal's bands, which is crude at 10²¹ per cm³. Phonon drag and polarons are left out, and whether the crystal can be so doped or so heated isn't calculated.", "The remaining notes are on the crystal's structure and ground state.", "The gap in r²SCAN is typically 20 to 30% too narrow, by our tests."], "caution": "Some of these results are doubtful; see the notes after them.", "structure": {"cell": {"a": 15.88, "b": 4.091, "c": 10.07, "beta": 97.78}, "sites": [["La", "4i", 0.0447, 0, 0.2696], ["La", "4i", 0.2014, 0, 0.6706], ["La", "4i", 0.3854, 0, 0.0481], ["O", "4i", 0.4663, 0, 0.8565], ["N", "4i", 0.1013, 0, 0.8105], ["S", "4i", 0.2108, 0, 0.1552], ["S", "4i", 0.369, 0, 0.5235]], "relaxed_in": "r²SCAN", "starting_structure": "a calculated one, made by putting other elements into a structure from the Materials Project or the Crystallography Open Database and relaxing it with the learned potential PET-OMat"}, "values": {"net_doping_per_cm3": [1e+18, 1e+19, 1e+20, 1e+21], "seebeck_coefficient_microvolt_per_K": {"300 K": [-527, -332, -155, -39], "600 K": [-626, -428, -237, -85], "900 K": [-682, -484, -289, -120]}, "seebeck_coefficient_with_scattering_by_density_of_states_microvolt_per_K": {"300 K": [-465, -270, -99, -3], "600 K": [-562, -365, -177, -36], "900 K": [-620, -422, -230, -71]}, "seebeck_coefficient_by_axis_microvolt_per_K": {"best conducting": {"300 K": [-536, -341, -166, -34], "600 K": [-635, -437, -245, -75], "900 K": [-683, -485, -289, -108]}, "second": {"300 K": [-514, -317, -135, -48], "600 K": [-597, -400, -208, -103], "900 K": [-666, -468, -276, -139]}, "third": {"300 K": [-497, -300, -115, -105], "600 K": [-596, -399, -214, -171], "900 K": [-704, -507, -321, -197]}}, "conductivity_over_relaxation_time_1e18_per_ohm_m_s": {"300 K": [0.028, 0.28, 2.6, 18], "600 K": [0.024, 0.24, 2.3, 18], "900 K": [0.021, 0.21, 2.0, 17]}, "conductivity_over_relaxation_time_by_axis_1e18_per_ohm_m_s": {"best conducting": {"300 K": [0.057, 0.57, 5.7, 48], "600 K": [0.054, 0.54, 5.3, 43], "900 K": [0.048, 0.48, 4.7, 38]}, "second": {"300 K": [0.017, 0.17, 1.5, 4.8], "600 K": [0.012, 0.12, 1.1, 6.2], "900 K": [0.0093, 0.093, 0.88, 6.6]}, "third": {"300 K": [0.0089, 0.087, 0.72, 2.2], "600 K": [0.0057, 0.057, 0.5, 3.6], "900 K": [0.0048, 0.048, 0.46, 4.6]}}, "fermi_level_above_the_conduction_band_bottom_eV": {"300 K": [-0.09, -0.03, 0.05, 0.23], "600 K": [-0.25, -0.13, 0.0, 0.21], "900 K": [-0.43, -0.25, -0.06, 0.19]}, "conductivity_mass_in_electron_masses": {"300 K": [1.0, 1.0, 1.1, 1.5], "600 K": [1.2, 1.2, 1.2, 1.6], "900 K": [1.4, 1.4, 1.4, 1.7]}, "seebeck_mass_in_electron_masses": {"300 K": [1.3, 1.3, 1.4, 1.3], "600 K": [1.4, 1.4, 1.4, 1.5], "900 K": [1.4, 1.4, 1.4, 1.5]}, "highest_power_factor_over_relaxation_time_1e10_W_per_m_K2_s": {"300 K": 6.5, "600 K": 15, "900 K": 25}, "doping_at_that_power_factor_per_cm3": {"300 K": 2e+20, "600 K": 3e+20, "900 K": 6e+20}, "seebeck_coefficient_at_that_power_factor_microvolt_per_K": {"300 K": -129, "600 K": -154, "900 K": -154}, "gap_of_these_bands_eV": 2.92}, "ground_state": {"method": "r²SCAN", "program": "dft", "energy_above_hull_meV_per_atom": 4, "magnetic_order": "none"}, "notes_on_the_results": {"notes": ["The bands are r²SCAN's, corrected by a fit to HSE06's own levels at 36 k-points. Near the edges the fit misses a point that is left out of it by about 4 meV, on average.", "The bands have a gap of 2.92 eV, against a gap of 2.27 eV in r²SCAN with spin–orbit coupling. HSE06 places f bands only roughly, so these results would be unreliable if the narrow f bands of La lay near a band edge, which this calculation doesn't tell.", "Within 0.3 eV of their bottom, the conduction bands have minima at the zone-boundary point k = (1, 0, 0) (one valley) and at a point near k = (0.99, 0.41, 0) (2 valleys, 0.24 eV higher). Here k is in the reciprocal axes of the conventional cell. Valleys with a barrier of under 15 meV between them count as one. Where two bands cross, the interpolation can make the crossing look like a valley.", "The sums count the calculated bands' states within 1.2 eV of the band edges, with BoltzTraP2's limit on the Fermi function's argument (fd._FD_XMAX) set to 60. For the second set, our script finds the mean squared velocity at each energy in bins of 0.005 meV, on up to eight randomly shifted k-meshes.", "BoltzTraP2 interpolated the bands from 509 k-points that symmetry leaves distinct, and misses further points near the edges by about 1 meV. The crystal's lattice planes lie up to 10.0 Å apart, so each k-point near a band edge was put on a line of 12 across the zone, at right angles to those planes. As a check, the sums were repeated with lines of half as many, and with a Fourier series that is smoother from one line to the next, each time with other random shifts. That changes the given tables of Seebeck coefficients and conductivities by 1% or less, with a coefficient's size taken as at least 86 μV/K and at most 500.", "The values without an axis are for grains of all orientations side by side. In so low a symmetry the axes are the conductivity's principal ones, which are found anew at each doping and temperature. It can conduct under 5% as well along the third as it does at best, so the coefficient there is of little use."]}, "run_times": {"this_property": ["r²SCAN+SOC single point with band energies, 6 runs (14 atoms, 36 k-points): from 15 s (bands at 10 k-points) to 54 s (bands at 72 k-points) on 16 vCPUs (AMD EPYC), summing to 3.1 min.", "Gaussian-process model of a hybrid's correction to the bands, 3 runs: 2 s each on 4 vCPUs (AMD EPYC), summing to 6 s.", "HSE06+SOC single point with band energies, 2 runs (14 atoms, 15 k-points, light settings): 2.4 min (bands at 12 k-points) and 2.6 min (bands at 18 k-points) on 16 vCPUs (AMD EPYC).", "r²SCAN+SOC single point with band energies, 3 runs (14 atoms, 36 k-points): from 66 s (bands at 113 k-points) to 2.6 min (bands at 112 k-points) on 16 vCPUs (Intel Xeon), summing to 5.8 min.", "BoltzTraP2, band interpolation and Boltzmann transport, 3 runs (14 atoms, 13 bands): from 14 s (290 irreducible k-points) to 20 s (509 irreducible k-points) on 4 vCPUs (AMD EPYC), summing to 53 s.", "BoltzTraP2, band interpolation and search for valleys (14 atoms, 13 bands, 178 irreducible k-points): 3 s on 4 vCPUs (AMD EPYC).", "Together these used 3.8 vCPU-hours."]}}